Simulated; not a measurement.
{"formula": "CsH", "space_group": "Fm-3m", "property": "the thermal expansion, the Grüneisen parameter, and the volume and bulk modulus when warm", "method": {"name": "quasi-harmonic phonons, starting from the crystal as relaxed in r²SCAN+rVV10", "program": "The DFT code; the learned potential PET-OMAD; the learned potential PET-MAD; the learned potential PET-OMat", "settings": {"functional": "r2SCAN", "axes": false}, "run_in": "r²SCAN+rVV10", "by_quantity": ["bulk modulus: r²SCAN+rVV10, Reuss's bound at 300 K", "Grüneisen parameter, linear thermal expansion: r²SCAN+rVV10, quasi-harmonic to first order, at 300 K", "heat capacity: r²SCAN+rVV10, quasi-harmonic to first order, at constant pressure, with the electrons' part, if any, at 300 K"], "in_general": "Phonons at a few wavevectors are calculated with the crystal pulled and pushed, after relaxing it in the chosen functional. Grüneisen's relation gives the expansion, at the volume of 0 K. Further anharmonicity and magnetic disorder are left out. For 50 simple crystals at 300 K, PBEsol and r²SCAN were typically 5–10% off measurement, and one time in ten a quarter off (Adachi, 2009; Corruccini and Gniewek, 1961; others). The DFT code gives the forces and stresses. Our own scripts take the compliance and the phonons by finite differences, and sum over the modes. Learned potentials, on structures that they relaxed, usually guide the choice of wavevectors and swelling.", "caveats": ["Learned potentials only chose its wavevectors and screened its stability.", "Here the full approximation takes each frequency as a straight line in the strain. In our test on seven cubic crystals, a fifth to a third of its rise over the first-order value came from that simplification.", "This first-order formula was chosen here over the full quasi-harmonic one because it matched measured expansions better, and this crystal may have been among those compared."]}, "caution": "Some of these results are doubtful; see the notes after them.", "values": {"mean_linear_thermal_expansion_at_300_K_by_r²SCAN+rVV10_in_10⁻⁶/K": 34.4, "mean_linear_thermal_expansion_from_300_to_1000_K_by_r²SCAN+rVV10_in_10⁻⁶/K": null, "mean_Grüneisen_parameter_at_300_K_by_r²SCAN+rVV10": 0.95, "thermal_pressure_coefficient_at_300_K_by_r²SCAN+rVV10_in_MPa/K": 0.98, "Reuss_bulk_modulus_at_300_K_by_r²SCAN+rVV10_in_GPa": "8.9 (and 10.5 at 0 K without vibrations)", "heat_capacity_at_constant_pressure_at_300_K_by_r²SCAN+rVV10_in_J/(K·mol_of_atoms)": 20.6, "volume_at_300_K_with_vibrations_by_r²SCAN+rVV10_in_Å³_per_atom": "32.7 (and 31.04 without them)", "mean_linear_thermal_expansion_at_300_K_in_the_full_quasi-harmonic_approximation_by_r²SCAN+rVV10_in_10⁻⁶/K": 39.5, "share_of_the_positive_part_of_the_expansion_at_300_K_that_modes_with_a_negative_Grüneisen_parameter_cancel_by_r²SCAN+rVV10_in_%": 1}, "structure": {"cell": {"a": 6.285}, "sites": [["Cs", "4a", 0, 0, 0], ["H", "4b", 0.5, 0.5, 0.5]], "relaxed_in": "r²SCAN+rVV10", "starting_structure": "a measured one from the Crystallography Open Database"}, "notes_on_the_results": {"notes": ["Thermal expansion, quasi-harmonic to first order, in the DFT code with r²SCAN+rVV10. The phonons are frozen waves at 6 special wavevectors, in supercells of up to 12 atoms, with the crystal pulled and pushed by up to 0.8%. As a check, a set that samples the zone more coarsely (5 special wavevectors, in supercells of up to 8 atoms) gives a mean coefficient of 32.6 × 10⁻⁶/K and a mean Grüneisen parameter of 0.90. Both sets were chosen by the learned potentials PET-OMAD and PET-MAD, which give 24.3 and 43.8 × 10⁻⁶/K for the mean coefficient, on structures that the potentials relaxed and DFT didn't.", "At 300 K the mean linear coefficient is 34.4 × 10⁻⁶/K. The mean coefficient is 16.7 at 100 K, 26.8 at 200 K, 38.6 at 400 K and 40.9 at 500 K. By 700 K its mean length has changed by over 1.7%, beyond which this first-order theory isn't trusted. At face value, and if the crystal stays solid, it gives 43.1 at 700 K, 44.4 at 1000 K, 44.9 at 1300 K and an average of 41.8 from 300 to 1000 K, which isn't counted as a result. The modes and the stiffness are kept as at 0 K, so a real crystal's coefficient usually rises further when hot.", "At 300 K the coefficient is the mean Grüneisen parameter, 0.95, times the heat capacity, 1.03 J/(K cm³), over three times the bulk modulus, 9.5 GPa by Reuss's bound, all at the volume that zero-point motion gives at 0 K. The first two multiply to the thermal pressure coefficient, by which the pressure rises at fixed volume: 0.98 MPa/K. The full quasi-harmonic approximation, which lets the crystal soften as it swells, gives 39.5 × 10⁻⁶/K, and in insulators tends to overshoot. Here the full approximation takes each frequency as a straight line in the strain. In our test on seven cubic crystals, a fifth to a third of its rise over the first-order value came from that simplification.", "The lower half of the modes, at 43 cm⁻¹ on average and with 100% of their kinetic energy on Cs, have a Grüneisen parameter of 0.71, and add 15.9 × 10⁻⁶/K to the mean coefficient. For the upper half (526 cm⁻¹, 100% on H) those are 1.35 and 18.5. In the coarser set of wavevectors the parameters differ from these by up to 0.08, and the frequencies by up to 1%. Modes with a negative Grüneisen parameter cancel under 1% of what the rest adds. In the coarser set that share is 8%.", "Zero-point motion changes the static crystal's volume by +3.34%, and warming to 300 K by a further +1.95%, which makes 32.70 Å³ per atom. That takes the bulk modulus from the static crystal's 10.5 GPa to 8.9. The heat capacity at 300 K is 20.0 J/(K·mol of atoms) at constant volume, and 20.6 at constant pressure.", "The calculated modes' frequencies follow, in cm⁻¹ at the volume of 0 K, with each one's Grüneisen parameter under an even pressure in brackets. At q = (1/6, 1/6, 1/6), which stands for 7.4% of the zone: 2 × 22 (1.53), 31 (0.78), 2 × 440 (1.70), 705 (0.84). At L, which stands for 3.7% of the zone: 2 × 39 (1.54), 63 (0.65), 2 × 506 (1.58), 707 (0.88). At q = (1/2, 1/6, 1/6), which stands for 22.2% of the zone: 30 (0.43), 34 (0.68), 53 (1.17), 453 (1.59), 469 (1.58), 664 (0.89). At q = (1/2, 1/2, 1/6), which stands for 22.2% of the zone: 39 (1.56), 41 (0.56), 58 (0.78), 477 (1.45), 502 (1.59), 672 (0.92). At q = (5/6, 1/6, 1/6), which stands for 22.2% of the zone: 34 (−0.11), 41 (0.22), 58 (0.47), 456 (1.51), 478 (1.34), 544 (1.00). At q = (5/6, 1/2, 1/6), which stands for 22.2% of the zone: 41 (1.03), 48 (0.47), 55 (0.39), 483 (1.30), 486 (1.42), 598 (1.07). Here q is in the reciprocal axes of the conventional cell.", "In DFT the crystal is stable at the wavevectors that were calculated, near the volume that zero-point motion gives it, and hasn't been tested elsewhere. It is stable throughout the zone in the learned potentials PET-OMAD, PET-MAD and PET-OMat, on structures that the potentials relaxed and DFT didn't. Left out are defects, melting and other changes of phase, and any anharmonicity beyond the modes' shift with strain."]}, "run_times": {"this_calculation": ["The learned potential PET-OMAD, relaxation, and quasi-harmonic phonons in supercells (2-atom unit cell): 26 s on 4 vCPUs (AMD EPYC).", "The learned potential PET-MAD, relaxation, and quasi-harmonic phonons in supercells (2-atom unit cell): 29 s on 4 vCPUs (AMD EPYC).", "The learned potential PET-OMat, relaxation, and quasi-harmonic phonons in supercells (2-atom unit cell): 26 s on 4 vCPUs (AMD EPYC).", "r²SCAN+rVV10 single point, 28 runs: from 6 s (2 atoms, 7×7×7 k-mesh) to 3.0 min (12 atoms, 36 k-points) on 4 vCPUs (AMD EPYC), summing to 50 min.", "r²SCAN+rVV10 single point, 10 runs (12 atoms, 48 k-points): 34 to 79 s each on 16 vCPUs (AMD EPYC), summing to 9.3 min.", "Together these used 5.9 vCPU-hours."]}}